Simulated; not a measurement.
{"formula": "ScMg2Pt", "space_group": "F-43m", "property": "optical response and colour of a metal", "method": {"name": "r²SCAN", "program": "dft", "known_error": "In our tests on 21 metals, its reflectance near 633 nm missed the measured one by 4 percentage points in the median, but by 19 to 28 in copper, TiN and AuAl₂, and in an earlier test by 38 in VN."}, "notes": ["The spectrum is that of independent particles, without local fields or spin–orbit coupling. The free electrons' damping isn't calculated, but taken as 0.1 eV. The transitions between bands are smeared by 0.1 eV, and their lifetimes, which would smooth peaks and dips, are left out.", "A reflectance is a flat surface's at normal incidence, and the colour is that of its mirror reflection in daylight. They and ε are means over polarisations. The film is free-standing and has that mean ε, and the sunlight is AM1.5G. The sphere is far smaller than the wavelength, and a value for a range is a mean over photon energy. The dip is the lowest clear local minimum from 390 to 750 nm, and its place is only rough.", "The lowest plasmon is taken as the first energy at which ε₁ rises through zero with an ε₂ under 2, or under 5 if that zero is sharp. The strongest peak of energy loss can lie far higher. Over 8 eV ε₁ often grazes zero, so the plasmon can be many eV wide, and another zero could have counted. Its energy hasn't been tested against measurement."], "values": {"unscreened_plasma_energy_of_free_electrons_eV": 4.22, "lowest_plasmon_eV": 12.98, "interband_onset_eV": null, "reflectance_percent": {"450 nm": 41, "550 nm": 45, "633 nm": 37, "650 nm": 39}, "permittivity_at_633_nm": {"ε1": 2.8, "ε2": 9.5}, "dip_in_reflectance": {"wavelength_nm": 630, "reflectance_percent": 37}, "interband_ε2": {"0.5 eV": 22, "0.75 eV": 11, "1 eV": 21, "1.25 eV": 28, "1.5 eV": 20, "2 eV": 9.8, "3 eV": 14, "5 eV": 14}, "colour_CIELAB": {"L*": 72, "a*": -7, "b*": 1, "C*": 7}, "sunlight_absorbed_by_an_opaque_piece_percent": 47, "daylight_through_a_10_nm_film_percent": 32, "absorption_of_a_small_sphere_in_water_um2_per_um3": {"400 to 700 nm": 17, "700 to 1350 nm": 7.0}, "mean_interband_ε2_from_800_to_2500_nm": 20}, "structure": {"cell": {"a": 6.625}, "sites": [["Sc", "4a", 0, 0, 0], ["Mg", "4b", 0.5, 0.5, 0.5], ["Mg", "4c", 0.25, 0.25, 0.25], ["Pt", "4d", 0.75, 0.75, 0.75]], "relaxed_in": "r²SCAN", "starting_structure": "a calculated one from the Open Quantum Materials Database"}, "ground_state": {"method": "r²SCAN", "program": "dft", "energy_above_hull_meV_per_atom": 75, "magnetic_order": "none"}, "notes_on_the_results": {"notes": ["The mean ε₁ first rises through zero at 0.87 eV, but with an ε₂ of 16 that is too damped to count as a plasmon. The lowest zero that is sharp, or has little loss, is the plasmon at 12.98 eV.", "Up to 8 eV, the mean ε₂ of the transitions between bands has local peaks of 28 at 1.2 eV, 15 at 2.3 eV and 14 at 5.0 eV. It is already over 1 at 0.3 eV, the lowest energy that is looked at, so no onset is given. A clear window, in which it stays under 1 just above the plasmon, is looked for only where the plasmon lies under 5 eV.", "Between 0.5 and 5 eV, a small sphere of it in water absorbs with its most prominent peak at 4.04 eV, where its cross-section for each volume is 54 μm² per μm³ and ε is −0.33 + 6.4i. The sphere's plasmon needs ε₁ near −3.5 and a small ε₂.", "The remaining notes are on the crystal's structure and ground state.", "Another structure of this formula, one from Alexandria in space group Cmcm, lies 56 meV per atom below the crystal."]}, "run_times": {"this_property": ["r²SCAN single point with independent-particle optics (4 atoms, 9×9×9 k-mesh, 57 bands, k·p interpolation between the k-points): 14 s on 4 vCPUs (Intel Xeon)."]}}